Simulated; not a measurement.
{"formula": "CuWO4", "space_group": "P-1", "property": "pair of antisites", "of": {"defect": "Cu and W on each other's sites", "charge": 0}, "method": {"name": "r²SCAN supercell, relaxed in a fixed cell", "program": "dft", "known_error": "It wasn't checked against measurement; in our tests larger cells changed it by up to 0.52 eV, and may change it by more where the two atoms aren't neighbours or leave their sites."}, "notes": ["Two nearby atoms of unlike elements, from among Cu and W, were exchanged in an antiferromagnetic supercell of 96 atoms that repeats every 11.4 Å, and all atoms were relaxed in the fixed cell.", "Only the neutral defect was calculated, though in a crystal with a gap a charged one may cost less.", "The values leave out spin–orbit coupling.", "The remaining notes are on the crystal's structure and ground state.", "A crystal with this formula and space group has been made, but this one began from another, predicted structure, and needn't have the same arrangement of atoms.", "r²SCAN can choose the wrong magnetic order, or give one to a crystal that really has none."], "caution": "The crystal's structure or ground state is in some doubt; see the notes after the results.", "structure": {"cell": {"a": 5.166, "b": 5.401, "c": 5.785, "alpha": 113.82, "beta": 91.98, "gamma": 97.29}, "sites": [["Cu", "2i", 0.2365, 0.0452, 0.1507], ["W", "2i", 0.2403, 0.4574, 0.8057], ["O", "2i", 0.086, 0.7248, 0.2054], ["O", "2i", 0.1637, 0.774, 0.7983], ["O", "2i", 0.3282, 0.2667, 0.5035], ["O", "2i", 0.3986, 0.3105, 0.0307]], "relaxed_in": "r²SCAN", "starting_structure": "a calculated one from the Open Quantum Materials Database"}, "values": {"energy_to_exchange_two_nearby_atoms_eV": 3.89}, "ground_state": {"method": "r²SCAN", "program": "dft", "energy_above_hull_meV_per_atom": 46, "magnetic_order": "antiferromagnetic"}, "notes_on_the_results": {"notes": ["The pair is Cu–W (2.99 Å), whose exchange takes 3.89 eV.", "The mean distance to the atoms that were nearest to each site goes from 1.94 to 1.91 Å with W on Cu's site (4 O, which end at 1.73 to 2.08 Å) and from 1.80 to 2.16 Å with Cu on W's site (3 O, which end at 1.72 to 2.88 Å). Those atoms are each site's nearest before the swap, and needn't be so afterwards. The distances that shorten by 0.4 Å or more, to under 3.6 Å, are 1 O–W from 2.79 to 1.81 Å, 1 Cu–Cu from 3.52 to 3.03 Å, 1 Cu–Cu from 3.54 to 3.13 Å, 1 Cu–O from 3.64 to 2.85 Å, 1 O–W from 3.95 to 3.52 Å, 1 Cu–O from 4.03 to 3.33 Å and 4 more, which may include new bonds. In all, 1 Cu and 1 O move by 0.6 to 0.9 Å.", "The exchanged atoms' moments: Cu +0.6 μB, against −0.7 on its own site. Each is counted in a sphere whose size follows the atom's shortest bond, so part of a change can come from that. It has a net moment of 2.41 μB. This cell's electrons don't divide between the spins in whole numbers, as a lone defect's would, so its moment is unsure. The crystal's gap in r²SCAN is 1.48 eV, and the swap leaves 4.0 electrons in it, about 0.6 eV above the valence band (from 0.5 to 0.9 eV in this cell), and 1.0 electrons in it, about 1.2 eV above the valence band. Its empty levels lie down to about 0.3 eV under the conduction band, and further filled levels lie up to about 0.3 eV above the valence band.", "A learned potential (PET-OMat) gave DFT its first guess. It also pushed the atoms around this pair to look for other minima, and the lowest that it reached in that way led DFT to a higher form. Also relaxed: the same pair from a pushed guess, 0.03 eV higher.", "The remaining notes are on the crystal's structure and ground state.", "Another structure of this formula, a measured one (COD 2101692) in space group P-1 too but with its atoms arranged differently, lies 41 meV per atom below the crystal.", "Without a U, the gap in r²SCAN of a compound with moments on an open d shell can be several times too narrow."]}, "run_times": {"this_property": ["The learned potential PET-OMat, relaxations of a supercell with an antisite pair (96 atoms, 1 defect position): 3.2 min on 16 vCPUs (AMD EPYC).", "r²SCAN relaxation in a fixed cell, 5 runs (96 atoms, 8 k-points, spin-polarised): from 2.0 min (6 steps) to 3.9 min (9 steps) on 16 vCPUs, summing to 13 min.", "r²SCAN single point, 16 runs (spin-polarised): from 9 s (24 atoms, 32 k-points) to 6.3 min (96 atoms, 3×3×3 k-mesh) on 16 vCPUs, summing to 45 min.", "Together these used 16 vCPU-hours.", "Its runs, timed or not, include those on the perfect crystal."]}}